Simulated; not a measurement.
{"formula": "K3OsH7", "space_group": "Fmm2", "property": "band gap", "method": {"name": "HSE06, without phonons or spin–orbit coupling, but for the values that name the coupling", "program": "dft", "known_error": "In our tests on 13 compounds of Ru, Rh or Os without moments, to which it gave under 2.3 eV, HSE06's gap was always wider than the measured one, by 0.35 eV on average."}, "notes": ["If this gap lies between the filled and the empty d levels of Os, excitations within that shell can absorb light far below it.", "The change that spin–orbit coupling makes to the gap is from HSE06 made self-consistent with it.", "Coordinates of k are in the reciprocal axes of the conventional cell."], "structure": {"cell": {"a": 8.327, "b": 8.837, "c": 8.149}, "sites": [["K", "4a", 0, 0, 0], ["K", "8b", 0.25, 0.25, 0.2358], ["Os", "4a", 0, 0, 0.4804], ["H", "4a", 0, 0, 0.6873], ["H", "8c", 0, 0.1955, 0.4808], ["H", "8d", 0.1141, 0, 0.3138], ["H", "8d", 0.193, 0, 0.5388]], "relaxed_in": "r²SCAN", "starting_structure": "a calculated one from the Alexandria database"}, "values": {"band_gap_eV": 4.03, "gap_type": "indirect, but nearly direct", "valence_top_at": "zone-boundary point k = (0, 0, 1)", "conduction_bottom_at": "zone-boundary point k = (0, 1, 0)", "least_direct_gap_eV": 4.06, "least_direct_gap_at": "zone-boundary point k = (0, 1, 0)", "band_gap_with_spin_orbit_eV": 3.89, "gap_type_with_spin_orbit": "direct, or nearly so", "least_direct_gap_with_spin_orbit_eV": 3.89}, "ground_state": {"method": "r²SCAN", "program": "dft", "energy_above_hull_meV_per_atom": 8, "band_gap_eV": 3.16, "band_gap_with_spin_orbit_eV": 3.04, "magnetic_order": "none"}, "notes_on_the_results": {"notes": ["The remaining notes are on the crystal's structure and ground state.", "The crystal lies 8 meV per atom above another structure of this formula, one built by analogy with a form of Na₃OsH₇, in space group P4_2/mnm."]}, "run_times": {"this_property": ["HSE06 single point with band energies, 2 runs (11 atoms): 9 s (3×3×3 k-mesh, bands at 2 k-points) and 11 s (45 k-points, bands at 4 k-points) on 16 vCPUs (AMD EPYC).", "HSE06+SOC single point with band energies (11 atoms, 3×3×3 k-mesh, bands at 2 k-points): 27 s on 16 vCPUs (AMD EPYC).", "Together these used 13 vCPU-minutes."]}}